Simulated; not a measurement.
{"formula": "K3CdB5O10", "space_group": "P2_1/c", "property": "relaxed structure and ground state", "method": {"name": "SCAN", "program": "VASP 6.6.1", "in_general": "The crystal is relaxed with density functional theory in VASP, a plane-wave PAW code, using SCAN, a meta-GGA functional, with spin. DFT starts from a learned potential's guess (PET-MAD or PET-OMat) where that lies near the starting structure, and from the starting structure too where the guess goes far. A few collinear magnetic orders are tried wherever a moment survives, and the relaxation keeps the starting symmetry unless such an order lowers it. All this is at 0 K, for perfectly ordered crystals, without zero-point energy, spin–orbit coupling, a Hubbard U or long-range dispersion forces. VASP gives the energies, forces and stresses, and our own optimiser moves the atoms and the cell, with the stress corrected for the finite cutoff."}, "structure": {"cell": {"a": 7.56, "b": 19.027, "c": 8.302, "beta": 120.15}, "sites": [["K", "4e", 0.1259, 0.078, 0.1424], ["K", "4e", 0.1513, 0.0649, 0.7034], ["K", "4e", 0.2829, 0.7481, 0.0637], ["Cd", "4e", 0.3817, 0.595, 0.3529], ["B", "4e", 0.0528, 0.1887, 0.3615], ["B", "4e", 0.3004, 0.2164, 0.0005], ["B", "4e", 0.3391, 0.5736, 0.9794], ["B", "4e", 0.3541, 0.5688, 0.6913], ["B", "4e", 0.4246, 0.1572, 0.5609], ["O", "4e", 0.0972, 0.2397, 0.9012], ["O", "4e", 0.1338, 0.6706, 0.2692], ["O", "4e", 0.2061, 0.1403, 0.4582], ["O", "4e", 0.2614, 0.5471, 0.0794], ["O", "4e", 0.2666, 0.5473, 0.7982], ["O", "4e", 0.3004, 0.5339, 0.5327], ["O", "4e", 0.3304, 0.1471, 0.0147], ["O", "4e", 0.4544, 0.2339, 0.5748], ["O", "4e", 0.4789, 0.6275, 0.0408], ["O", "4e", 0.483, 0.6259, 0.7511]], "relaxed_in": "SCAN", "starting_structure": "a measured one from the Crystallography Open Database", "before_relaxation": {"space_group": "P2_1/c", "cell": {"a": 7.671, "b": 19.177, "c": 8.287, "beta": 120.98}, "sites": [["K", "4e", 0.1346, 0.0781, 0.1411], ["K", "4e", 0.1557, 0.0655, 0.7015], ["K", "4e", 0.2741, 0.7474, 0.0544], ["Cd", "4e", 0.3726, 0.5973, 0.3479], ["B", "4e", 0.0626, 0.1896, 0.3656], ["B", "4e", 0.309, 0.2165, 0.0004], ["B", "4e", 0.3367, 0.5742, 0.9767], ["B", "4e", 0.3502, 0.5694, 0.6865], ["B", "4e", 0.4313, 0.1584, 0.5632], ["O", "4e", 0.108, 0.2398, 0.8995], ["O", "4e", 0.1278, 0.6717, 0.2573], ["O", "4e", 0.213, 0.1415, 0.4584], ["O", "4e", 0.2631, 0.5475, 0.0768], ["O", "4e", 0.2666, 0.5473, 0.794], ["O", "4e", 0.2968, 0.5353, 0.5273], ["O", "4e", 0.3392, 0.1478, 0.0156], ["O", "4e", 0.4624, 0.2343, 0.5782], ["O", "4e", 0.4744, 0.6282, 0.0375], ["O", "4e", 0.4754, 0.6268, 0.7457]]}}, "values": {"volume_Å3_per_atom": 13.59, "density_g_per_cm3": 2.85, "formation_energy_eV_per_atom": -2.431, "band_gap_eV": 4.42, "least_direct_gap_eV": 4.49, "magnetic_order": "none"}, "measured": ["Measured at an unlisted temperature: a = 7.671 Å, b = 19.177 Å, c = 8.287 Å and β = 120.98° (Yu et al., Journal of Solid State Chemistry, 2011; COD 1563216). The relaxed volume is 1.2% smaller. In the measured cell, the relaxed fractional coordinates put every atom within 0.10 Å of its measured place."], "notes_on_the_results": {"notes": ["Relaxed K₃CdB₅O₁₀: space group P2_1/c, 76 atoms in the primitive cell, 13.59 Å³ per atom, 2.85 g/cm³", "Neighbours: K1 and K3 have 8 O (7 at 2.62 to 3.04 and 1 at 3.41 to 3.47 Å) [more O from 3.62 Å]. K2 has 7 O at 2.67 to 3.17 Å [1 more O at 3.63 Å]. Cd has 4 O (1 at 2.13, 2 at 2.18 and 1 at 2.21 Å) [CdO₄, with angles of 94 to 121°]. B1, B2, B3 and B4 have 3 O at 1.32 to 1.41 Å. B5 has 4 O (1 at 1.46, 1 at 1.47 and 2 at 1.48 Å). O1 has 2 B at 1.40 Å (121° apart) and 2 K at 3.04 and 3.47 Å. O2 and O6 have 1 B at 1.32 to 1.34 Å, 1 Cd at 2.18 to 2.21 Å (B–O–Cd 111 to 146°) and 3 K at 2.62 to 3.03 Å. O3, O8, O9 and O10 have 2 B at 1.37 to 1.48 Å (124 to 126° apart) and 2 K at 2.65 to 2.97 Å. O4 and O7 have 1 B at 1.33 Å, 1 Cd at 2.13 to 2.18 Å (B–O–Cd 114 to 126°) and 2 K at 2.62 to 2.83 Å. O5 has 2 B at 1.41 Å (121° apart) and 3 K (1 at 2.67, 1 at 3.17 and 1 at 3.41 Å). The shortest K–B distance is 3.01 Å, K–Cd 3.42 Å and K–K 3.68 Å.", "Formation energy: −2.431 eV per atom, from bcc K (space group Im-3m), hcp Cd (space group P6_3/mmc), α-rhombohedral B (space group R-3m) and O₂ molecules.", "Magnetism: no moments survive from a start with parallel spins.", "Band gap (SCAN): 4.42 eV, indirect, from a point near k = (0.32, 0, −0.4) to Γ. The least direct gap is 4.49 eV, at Γ. Here k is in the reciprocal axes of the conventional cell."]}, "run_times": {"this_calculation": ["The learned potential PET-MAD, first guess at the structure, which DFT may not use (76 atoms): 24 s on 4 vCPUs (Intel Xeon).", "VASP, SCAN single point, 2 runs (76 atoms): 25 min (9 k-points, spin-polarised, light settings) and 42 min (24 k-points) on 16 vCPUs.", "The learned potential PET-OMat, finite-difference Hessian to precondition DFT's relaxation (76 atoms): 25 s on 4 vCPUs (Intel Xeon).", "VASP, SCAN relaxation (76 atoms, 9 k-points, 13 steps): 2.9 h on 16 vCPUs (AMD EPYC).", "VASP, SCAN single point with band energies (76 atoms, 10 k-points, bands at 58 k-points): 2.2 h on 16 vCPUs (AMD EPYC).", "Together these used 99 vCPU-hours."]}}